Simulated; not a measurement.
{"formula": "HfO2", "space_group": "P2_1/c", "property": "point defect", "of": {"defect": "Pb on Hf's site"}, "method": {"name": "r²SCAN supercell at one k-point, searched from several starting structures in PBEsol, relaxed in VASP, given its energies by single points in our DFT code, corrected for its size, and set against HSE06's band edges, with VASP's changes of energy in a larger supercell of 144 atoms", "program": "VASP 6.6.1 for the supercells' structures, with our DFT code for their energies, our DFT code for the band edges and the permittivity, and pydefect 0.10.1 for the correction", "known_error": "This sort of defect wasn't checked systematically, but donors' levels deeper than 0.1 eV were 0.4 eV from measured ones on average, and anion vacancies' 0.6 eV; formation energies were 0.5 eV off for Schottky and Frenkel pairs, nearly all in halides, and a like calculation of neutral oxygen vacancies was 0.8 eV off; those tests had no larger supercell. All those tests but the oxygen vacancies' had VASP's energies for the supercells, and not our DFT code's. The cells weren't relaxed again in our DFT code, which would usually change the energies only slightly. A capture's relaxation and emission peak are more sensitive to that."}, "notes": ["Charges from +2 to −2 were calculated, in a supercell of 72 atoms whose images lie 9.5 Å apart. There, at one mean-value k-point, away from Γ, VASP relaxed 47 defect structures with PBEsol, and then, with r²SCAN, the best at each charge that the defect held. A relaxation stops, often at its first step in the second functional, once it is predicted to gain under 4 meV more in the first or 8 meV in the second, and that gain is counted. One that runs out of steps may have up to 50 meV left. The size correction (after Kumagai and Oba) uses a static permittivity of 15 to 20 by axis.", "Spin–orbit coupling is left out, and could move a level in the 6p shell of Pb by half an eV or more, though hardly one in its 6s shell.", "An electron that might trap itself beside it wasn't sought. This Pb has no valence electron left to give once the defect's charge is 0, so at +2 the further holes are on the host's atoms. Only the nearest neighbours are listed, so longer bonds may be left out. HSE06 often makes so wide a gap too narrow, by a few tenths of an eV or, in the widest, by over 2 eV, so levels may lie further from one edge or both than is given, and one just inside the true gap may be missed. The edges' error also passes into the formation energies of charged states, and of those with a shallow or localised carrier.", "The remaining notes are on the crystal's structure and ground state.", "The gap in r²SCAN is typically 20 to 30% too narrow, by our tests."], "caution": "Some of these results are doubtful; see the notes after them.", "values": {"host_band_gap_eV": 5.69, "stable_charges": [0, -2], "further_charges_may_be_stable": true, "transition_levels": [{"charges": "0/-2", "above_valence_band_eV": 3.13, "below_conduction_band_eV": 2.55}], "formation_energy_with_fermi_level_at_valence_band_top_eV": {"0": 1.17, "-1": 4.41, "-2": 7.44}, "formation_energy_with_fermi_level_in_mid_gap_eV": 1.17, "growth_for_these_energies": {"favours_the_defect": "most", "chemical_potentials_from_elements_at_0_K_eV": {"Pb": -1.4, "Hf": -9.21}, "in_equilibrium_with": ["O₂ gas at 1000 K and 1 bar", "solid PbO from the Materials Project"]}, "capture_of_a_carrier": {"charge_before": -2, "captures": "hole", "zero_phonon_line_eV": 3.03, "relaxation_energy_eV": 0.81, "mean_phonon_energy_meV": 65, "huang_rhys_factor": null, "classical_barrier_to_nonradiative_capture_eV": null, "emission_peak_if_radiative_eV": 2.22, "emission_width_at_300_K_eV": 0.59}}, "structure": {"cell": {"a": 5.115, "b": 5.181, "c": 5.296, "beta": 99.48}, "sites": [["Hf", "4e", 0.2238, 0.0419, 0.2918], ["O", "4e", 0.0519, 0.7424, 0.5216], ["O", "4e", 0.4302, 0.1667, 0.6556]], "relaxed_in": "r²SCAN", "starting_structure": "a measured one from the Crystallography Open Database"}, "ground_state": {"method": "r²SCAN", "program": "our DFT code", "energy_above_hull_meV_per_atom": 0, "magnetic_order": "none"}, "notes_on_the_results": {"notes": ["Aligned by the mean electrostatic potential, HSE06's valence-band top lies 0.69 eV below r²SCAN's, and its conduction-band bottom 0.45 eV above r²SCAN's, whose gap is 4.55 eV with the supercell's settings. These values leave out spin–orbit coupling, which hardly changes the ground state's gap. Unless it is said below, a deep level stays put while those edges move, so its depth changes by that edge's shift.", "The formation energies and levels are from single points in our DFT code with r²SCAN, at the same k-point, on the structures that VASP relaxed: the perfect cell's and the defect's at charges of +2, +1, 0, −1 and −2, and also as the trapped hole distorts it. The elements' energies are our DFT code's too, as the chemical potentials are. The structures, the spins, the orbitals that decide which states count, the changes in the larger supercell and the relaxation that follows a capture are VASP's. So are r²SCAN's own gap and band edges above, and the energy by which the perfect crystal traps a carrier, which therefore compares only roughly with the energies here.", "With r²SCAN, VASP also relaxed the states that are stable or nearly so in a larger supercell, of 144 atoms whose images lie 12.4 Å apart, and corrected them likewise. That changed their energies by +0.12 eV at +2, +0.01 eV at +1 with the hole trapped, −0.01 eV at 0, −0.05 eV at −1 and −0.13 eV at −2. The results include those changes, while the structures, the relaxation that follows a capture and any other state's energy are the first cell's. Counting from the valence-band top, the first cell alone gave (+2/+1) at 0.27 eV; (+1/0) at 0.41 eV; (0/−2) at 3.19 eV. Not all of that is settled.", "The charges' crossing (+2/0) lies 0.27 eV above the valence-band top. The level (0/−2) takes more than one electron at once (negative U), and there the charge −1 lies 0.10 eV higher.", "At a charge of 0, it has 7 O at 2.11 to 2.36 Å, where Hf had 7 O at 2.04 to 2.25 Å. At a charge of +2, it has 7 O at 2.10 to 2.44 Å, where Hf had 7 O at 2.04 to 2.25 Å, and one O atom has moved 1.1 Å off its site, and two O have formed a bond of 1.53 Å. At a charge of −2, it has 7 O at 2.25 to 2.54 Å, where Hf had 7 O at 2.04 to 2.25 Å. At a charge of +1 the defect has the localised hole. 61% of its orbital is on one O, with 18% in all on two more O nearby. The first O's 2 bonds to Hf, of 2.03 to 2.11 Å, lengthen by 0.08 Å, and its bond to Pb, of 2.12 Å, lengthens by 0.09 Å.", "At a charge of −2 the defect can capture a hole from the valence-band top, which frees 3.03 eV. The atoms then move, by 1.4 amu^½ Å in mass-weighted distance, and give 0.81 eV to phonons, so the emission peaks at 2.22 eV. Of that relaxation, 0.31 eV is the correction for the cell's size, mostly for the ions' polarisation beyond it. The motion and its forces are only those within the cell. By the forces that set off that motion, the phonons' mean energy is 65 meV. That makes the band 0.54 eV wide at half its height in the cold, and 0.59 eV at 300 K. The classical barrier to capture and the Huang–Rhys factor are too sensitive to the small forces that were left on the initial structure to be given. Any error in HSE06's gap passes into these energies. This capture is at the level (−1/−2), 3.03 eV above the valence-band top and 2.66 eV below the conduction-band bottom. That isn't among the levels above, since the state at a charge of −1 misses being stable by 0.10 eV where it comes nearest. In that state, with one unpaired electron and 34% of the atoms' spin on one Pb, it has 7 O at 2.19 to 2.45 Å, where Hf had 7 O at 2.04 to 2.25 Å. Stiff modes rule the phonons' mean energy, so a Huang–Rhys factor made from it would be a lower bound. The hole is taken from its band's edge, though by this method it first traps itself in this crystal, by 0.40 eV, which would lower the zero-phonon line by as much. In our tests in GaN, this method's emission peaks were 0.15 to 0.9 eV too low.", "A hole traps itself beside it by 0.38 eV, and in the perfect crystal by 0.40 eV, both by VASP, so the defect hardly binds it, and the energy and levels at a charge of +1 aren't counted. Whether a charge more positive than 0 is stable isn't known, since that turns on an energy that this method can't give.", "These numbers aren't settled, and are only for information. With the Fermi level at the valence-band top, the formation energy came out at 0.63 eV at a charge of +2 and 0.78 eV at +1. A localised carrier's energy is from an orbital of the distorted cell without it, and moves with its band edge from r²SCAN to HSE06. Counted from the valence-band top, the runs put the level (+2/+1) at 0.15 eV and the level (+1/0) at 0.39 eV.", "O₂ is taken as no richer than at 1000 K and 1 bar, and all else is at 0 K. With the Fermi level less than 1.97 eV below the conduction-band bottom its energy is below zero, so it would form until it had pushed the Fermi level back.", "This defect has no settled list of stable charges in HSE06 or DD-RSH-CAM, so the functionals aren't compared on those, or on whether it has donor or acceptor levels. The one level that can be compared is (0/−2): r²SCAN and DD-RSH-CAM put it 55% and 55% of the way up their gaps, and differ by under 1% of the gap. Levels that aren't settled in HSE06 or DD-RSH-CAM are left out of this comparison, and the functionals may differ more on those. These results aren't independent: each hybrid starts from r²SCAN's structures and spins and tries no other charge, and r²SCAN takes HSE06's band edges. The programs differ too, since r²SCAN's energies are our DFT code's and a hybrid's are VASP's, which can account for part of any disagreement. In r²SCAN, the two programs put this defect's levels up to 0.10 eV apart, or 1.8% of the gap."]}, "run_times": {"this_property": ["Our DFT code, r²SCAN single point, 8 runs: from 15 s (12 atoms, 72 k-points) to 1.9 min (72 atoms, 1 k-point, spin-polarised, charged cell) on 4 vCPUs (Intel Xeon), summing to 6.5 min.", "Our DFT code, HSE06 single point with band energies (12 atoms, 40 k-points, bands at 5 k-points): 63 s on 16 vCPUs (Intel Xeon).", "Our DFT code, r²SCAN single point with band energies, 2 runs (12 atoms, 126 k-points): 9 s (bands at 16 k-points) and 15 s (bands at 4 k-points) on 4 vCPUs (Intel Xeon).", "Our DFT code, r²SCAN DFPT Γ-point phonons, permittivity and Born charges with their ground state (12 atoms, 72 k-points, further k-points of its own for the field's response): 29 s on 16 vCPUs (Intel Xeon).", "pydefect, finite-size charge corrections, 61 runs: 1 to 4 s each on 4 vCPUs, summing to 2.4 min.", "Its runs, timed or not, include those on the perfect crystal, and any on an element, but not those behind its hull of competing phases."]}}